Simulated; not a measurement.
{"formula": "SnMoF6", "space_group": "C2/m", "property": "electronic permittivity and Born charges", "method": {"name": "HSE06 perturbation theory, with the ions held, on the structure from r²SCAN+U (U = 2.7 eV on Mo), in its magnetic order", "program": "dft", "known_error": "In our tests of HSE06 on 15 magnetic insulators, beside four in which it gave no value or didn't finish, the electronic permittivity was typically 6% from the measured one, and no crystal's mean error was much over 10%, except in two compounds of Eu, whose values were 20 and 51% too high, but no tested crystal had a moment on a 4d or 5d metal."}, "notes": ["The indices and the reflectance, at normal incidence, hold well below the gap and above the vibrations, and the polarisability is by Clausius and Mossotti's relation. A single permittivity is a mean over directions, and the single index and the reflectance follow from the mean electronic permittivity. The principal indices are listed lowest first, and the birefringence is their spread.", "Tensors have x along a and y in the plane of a and b, and a Born tensor is that of the atom at its site's listed position, with a row for each direction of the field. An element's sites are numbered in the structure's order.", "The structure's stability wasn't tested in HSE06.", "The values leave out spin–orbit coupling.", "The remaining notes are on the crystal's structure and ground state.", "The gap in r²SCAN+U may be too narrow, but a U on Mo or W can also open a gap in a crystal that is really a metal.", "r²SCAN+U can choose the wrong magnetic order, or give one to a crystal that really has none.", "With a U, an order of the d orbitals can distort a crystal far more than it really does."], "caution": "The crystal's structure or ground state is in some doubt; see the notes after the results.", "values": {"electronic_permittivity": 2.58, "refractive_index": 1.6, "principal_refractive_indices": [1.596, 1.607, 1.612], "birefringence": 0.017, "reflectance_below_the_gap": 0.054, "electronic_polarisability_Å3_per_formula_unit": 12.3, "electronic_permittivity_tensor": [[2.58, 0, 0], [0, 2.6, 0], [0, 0, 2.55]], "born_charges_e": [{"site": "Sn", "mean": 3.48, "tensor": [[3.66, 0, -0.18], [0, 3.4, 0], [0.5, 0, 3.37]]}, {"site": "Mo", "mean": 4.86, "tensor": [[4.79, 0, 0.36], [0, 5.24, 0], [-0.89, 0, 4.54]]}, {"site": "F1", "mean": -1.36, "tensor": [[-2.15, 0, -1.27], [0, -0.44, 0], [-1.17, 0, -1.48]]}, {"site": "F2", "mean": -1.41, "tensor": [[-1.04, 0.87, 0.59], [0.89, -1.94, -1.04], [0.69, -1.09, -1.24]]}]}, "structure": {"cell": {"a": 10.063, "b": 6.146, "c": 5.895, "beta": 124.87}, "sites": [["Sn", "2a", 0, 0, 0], ["Mo", "2d", 0, 0.5, 0.5], ["F", "4i", 0.2717, 0, 0.1553], ["F", "8j", 0.0593, 0.2761, 0.3397]], "relaxed_in": "r²SCAN+U (U = 2.7 eV on Mo)", "starting_structure": "a calculated one, made by putting other elements into a structure from the Materials Project or the Crystallography Open Database and relaxing it with the learned potential PET-OMat"}, "ground_state": {"method": "r²SCAN+U", "program": "dft", "energy_above_hull_meV_per_atom": 144, "magnetic_order": "ferromagnetic", "kind_of_order_is_decided_in_this_method": false}, "notes_on_the_results": {"notes": ["The remaining notes are on the crystal's structure and ground state.", "The crystal's relaxation moved far from the starting structure.", "The crystal's relaxation began in space group Fm-3m with 8 atoms in the primitive cell, and didn't keep that symmetry.", "The magnetic order is undecided, since the lowest states are too close to rank with confidence.", "The gap depends on the order: in r²SCAN+U and on the same k-points, another state, with opposed spins and no net moment, has a gap that is 0.13 eV wider."]}, "run_times": {"this_property": ["HSE06 single point (8 atoms, 3×3×3 k-mesh, spin-polarised): 82 s on 16 vCPUs (AMD EPYC).", "HSE06 DFPT permittivity and Born charges with their ground state (8 atoms, 3×3×3 k-mesh, further k-points of its own for the field's response, spin-polarised): 2.3 min on 16 vCPUs (AMD EPYC).", "Together these used 58 vCPU-minutes."]}}